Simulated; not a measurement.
{"formula": "Cs8Br3Cl4", "space_group": "C2/m", "property": "effective masses", "method": {"name": "r²SCAN+rVV10 without spin–orbit coupling or phonons, as the bare bands' conductivity masses, averaged over each edge's carriers at 300 K", "program": "The DFT code and BoltzTraP2 26.3.1", "known_error": "We have no test on magnets or on bands as narrow as its holes', whose masses depend strongly on the functional, and whose real carriers often hop as small polarons."}, "notes": ["A carrier's mass is the harmonic mean over directions.", "The distance to the next band is the least at one k-point, among the states within 0.1 eV of the edge.", "The moments are held in their order, which a real crystal may have lost at 300 K. Another order, even of nearly the same energy, can halve or double a heavy mass.", "The remaining notes are on the crystal's structure and ground state.", "r²SCAN+rVV10 can choose the wrong magnetic order, or give one to a crystal that really has none."], "values": {"electron_mass_mₑ": 0.89, "electron_masses_by_direction_mₑ": {"along b": 0.64, "along a": 0.64, "normal to the ab plane": 3.9}, "electron_density_of_states_mass_mₑ": 0.86, "effective_density_of_conduction_states_at_300_K_per_cm3": 2e+19, "distance_to_the_next_conduction_band_of_its_spin_eV": 0.45, "hole_mass_mₑ": 3.0, "hole_masses_by_direction_mₑ": {"at 3° from the normal to the ab plane": 3.0, "along b": 3.0, "at 3° from a": 3.1}, "hole_density_of_states_mass_mₑ": 4.5, "effective_density_of_valence_states_at_300_K_per_cm3": 2.4e+20, "distance_to_the_next_valence_band_of_its_spin_eV": "over 3"}, "structure": {"cell": {"a": 14.167, "b": 14.17, "c": 10.024, "beta": 135}, "sites": [["Cs", "4g", 0, 0.2542, 0], ["Cs", "4h", 0, 0.2537, 0.5], ["Cs", "4i", 0.2574, 0, 0.5081], ["Cs", "4i", 0.2585, 0, 0.0082], ["Br", "2a", 0, 0, 0], ["Br", "4e", 0.25, 0.25, 0], ["Cl", "2b", 0, 0.5, 0], ["Cl", "2d", 0, 0.5, 0.5], ["Cl", "4f", 0.25, 0.25, 0.5]], "relaxed_in": "r²SCAN+rVV10", "starting_structure": "a calculated one from the Alexandria database"}, "ground_state": {"method": "r²SCAN+rVV10", "program": "dft", "energy_above_hull_meV_per_atom": 55, "magnetic_order": "antiferromagnetic"}, "notes_on_the_results": {"notes": ["Holes: 2.98 mₑ at 3° from the normal to the ab plane, 3.02 along b and 3.06 at 3° from a, with a harmonic mean of 3.02. Their density-of-states mass, with all bands and valleys, is 4.47 mₑ. At the edge's own wavevector, the next band of its spin lies 4.51 eV lower. Among the states within 0.1 eV of the edge, that vertical distance falls to about 4.32 eV.", "The magnetic cell is twice as large as the crystal's primitive cell. That folds the bands, so the next band can be the same one, brought from another wavevector.", "The remaining notes are on the crystal's structure and ground state.", "Each spin is spread over several atoms or lies between them. The spin density's absolute value adds up to 0.96 μB per formula unit, and the moments within atomic spheres, without their signs, to 0.11. The state that counts as parallel spins has a net moment of 1.00 μB per formula unit."]}, "run_times": {"this_property": ["r²SCAN+rVV10 single point with band energies, 5 runs (30 atoms, 30 k-points, spin-polarised): from 1.9 min (bands at 14 k-points) to 11 min (bands at 259 k-points) on 16 vCPUs (Intel Xeon), summing to 32 min.", "BoltzTraP2, band interpolation and Boltzmann transport (30 atoms, 4 bands, 337 irreducible k-points): 2 s on 4 vCPUs (AMD EPYC).", "Together these used 8.4 vCPU-hours."]}}